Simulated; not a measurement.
{"formula": "LiMg2InSe4", "space_group": "Pmn2_1", "property": "point defect", "of": {"defect": "Mn on Mg's site"}, "method": {"name": "r²SCAN+rVV10 supercell at one k-point, searched from several starting structures in PBEsol, corrected for its size, and set against HSE06's band edges", "program": "VASP 6.6.1, with our DFT code for the band edges and the permittivity, and pydefect 0.10.1 for the correction", "known_error": "Twenty-nine levels of Ti to Cu, nearly all in tetrahedral semiconductors, were 0.2 eV from measured ones on average, but both in gaps of over 3.5 eV were 0.8 too high; formation energies were 0.5 eV off for Schottky and Frenkel pairs, nearly all in halides, and a like calculation of neutral oxygen vacancies was 0.8 eV off."}, "notes": ["Charges from +3 to −1 were calculated, in a supercell of 48 atoms whose images lie 9.9 Å apart. There, at one mean-value k-point, away from Γ, VASP relaxed 25 defect structures with PBEsol, and then, with r²SCAN+rVV10, the best at each charge that the defect held. A relaxation stops, often at its first step in the second functional, once it is predicted to gain under 4 meV more in the first or 8 meV in the second, and that gain is counted. One that runs out of steps may have up to 50 meV left. The size correction (after Kumagai and Oba) uses a static permittivity of 7.0 to 7.6 by axis.", "Where Mn has a partly filled d or f shell, its levels are less sure, since r²SCAN misplaces such a shell.", "The remaining notes are on the crystal's structure and ground state.", "The gap in r²SCAN+rVV10 is typically 20 to 30% too narrow, by our tests."], "caution": "Some of these results are doubtful; see the notes after them.", "values": {"host_band_gap_eV": 3.11, "stable_charges": [1, 0], "transition_levels": [{"charges": "+1/0", "above_valence_band_eV": 0.35, "below_conduction_band_eV": 2.76}], "formation_energy_with_fermi_level_at_valence_band_top_eV": {"+3": 0.56, "+2": -0.06, "+1": -0.28, "0": 0.07, "-1": 3.67}, "formation_energy_with_fermi_level_in_mid_gap_eV": 0.07, "growth_for_these_energies": {"favours_the_defect": "most", "chemical_potentials_from_elements_at_0_K_eV": {"Mn": -0.54, "Mg": -1.63}, "in_equilibrium_with": ["the phases into which the crystal would decompose, in its place", "solid MgSe from the Materials Project", "solid MnSe from the Materials Project"]}, "unpaired_electrons": {"+1": 4, "0": 5}, "capture_of_a_carrier": {"charge_before": 1, "captures": "electron", "zero_phonon_line_eV": 2.76, "relaxation_energy_eV": 0.34, "mean_phonon_energy_meV": 27, "huang_rhys_factor": null, "classical_barrier_to_nonradiative_capture_eV": null, "emission_peak_if_radiative_eV": 2.42, "emission_width_at_300_K_eV": 0.33}}, "structure": {"cell": {"a": 8.431, "b": 7.248, "c": 6.813}, "sites": [["Li", "2a", 0, 0.1624, 0], ["Mg", "4b", 0.2486, 0.3324, 0.4988], ["In", "2a", 0, 0.8309, 0.4977], ["Se", "2a", 0, 0.1668, 0.6269], ["Se", "2a", 0, 0.8313, 0.1171], ["Se", "4b", 0.246, 0.3326, 0.1211]], "relaxed_in": "r²SCAN+rVV10", "starting_structure": "a calculated one from the Alexandria database"}, "ground_state": {"method": "r²SCAN+rVV10", "program": "our DFT code", "energy_above_hull_meV_per_atom": 13, "magnetic_order": "none"}, "notes_on_the_results": {"notes": ["Aligned by the mean electrostatic potential, HSE06's valence-band top lies 0.32 eV below r²SCAN+rVV10's, and its conduction-band bottom 0.15 eV above r²SCAN+rVV10's, whose gap is 2.64 eV with the supercell's settings. Unless it is said below, a deep level stays put while those edges move, so its depth changes by that edge's shift.", "No negative state was found to be stable in the gap (though the crossing (0/−1) lies only 0.49 eV inside the conduction band).", "At a charge of +1, with four unpaired electrons and 92% of the atoms' spin on one Mn, it has 4 Se at 2.47 Å, where Mg had 4 Se at 2.57 Å. At a charge of 0, with five unpaired electrons and 97% of the atoms' spin on one Mn, it has 4 Se at 2.55 Å, where Mg had 4 Se at 2.57 Å.", "These energies put the crystal 13 meV per atom above its competing phases of other formulas, which is within the functional's error, so it is taken as level with them, which narrows the chemical potentials' range or fixes them.", "At a charge of +1 the defect can capture an electron from the conduction-band bottom, which frees 2.76 eV. The atoms then move, by 3.0 amu^½ Å in mass-weighted distance, and give 0.34 eV to phonons, so the emission peaks at 2.42 eV. Of that relaxation, 0.12 eV is the correction for the cell's size, mostly for the ions' polarisation beyond it. The motion and its forces are only those within the cell. By the forces that set off that motion, the phonons' mean energy is 27 meV. That makes the band 0.22 eV wide at half its height in the cold, and 0.33 eV at 300 K. The classical barrier to capture and the Huang–Rhys factor are too sensitive to the small forces that were left on the initial structure to be given. Any error in HSE06's gap passes into these energies. Stiff modes rule the phonons' mean energy, so a Huang–Rhys factor made from it would be a lower bound. This isn't the light of a transition within Mn's own d or f shells, which wasn't calculated. In our tests in GaN, this method's emission peaks were 0.15 to 0.9 eV too low.", "Elemental Mn is taken as antiferromagnetic, body-centred cubic δ-Mn. That came out below α-Mn, the real form at room temperature, in the collinear magnetic orders that we calculated. With the Fermi level less than 0.28 eV above the valence-band top its energy is below zero, so it would form until it had pushed the Fermi level back.", "At a charge of −1, where it isn't stable, the last carriers may be the band's own, which only so small a cell holds near the defect. The size correction reaches 1.8 eV, so the energy at a charge of +3 is less sure. Only the nearest neighbours are listed, so longer bonds may be left out. HSE06 often makes so wide a gap too narrow, by a few tenths of an eV or, in the widest, by over 2 eV, so levels may lie further from one edge or both than is given, and one just inside the true gap may be missed. The edges' error also passes into the formation energies of charged states, and of those with a shallow or localised carrier."]}, "run_times": {"this_property": ["Our DFT code, r²SCAN single point, 2 runs (16 atoms): 16 s (24 k-points) and 33 s (96 k-points) on 4 vCPUs (Intel Xeon).", "Our DFT code, r²SCAN single point with band energies (16 atoms, 24 k-points, bands at 54 k-points): 28 s on 16 vCPUs (Intel Xeon).", "Our DFT code, r²SCAN single point with band energies, 2 runs (16 atoms, bands at 4 k-points): 20 s (24 k-points) and 26 s (54 k-points) on 4 vCPUs (Intel Xeon).", "Our DFT code, HSE06 single point with band energies (16 atoms, 36 k-points, bands at 2 k-points): 3.5 min on 16 vCPUs (Intel Xeon).", "Our DFT code, r²SCAN DFPT Γ-point phonons, permittivity and Born charges with their ground state (16 atoms, 36 k-points, further k-points of its own for the field's response): 2.1 min on 16 vCPUs (Intel Xeon).", "pydefect, finite-size charge corrections, 26 runs: 2 to 3 s each on 4 vCPUs, summing to 68 s.", "Its runs, timed or not, include those on the perfect crystal, and any on an element, but not those behind its hull of competing phases."]}}